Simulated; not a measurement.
{"fragment": "BH3", "formula": "BH3", "covered_by": "acac*, 3 in the cell, or 1.9 a nm²", "abbreviations": {"acac": "acetylacetonate, C5H7O2"}, "face": "Ir(111)", "about": "Part of a network of reactions for the thermal atomic layer deposition of Ir on itself. The slab was cut from the crystal at rev-vdW-DF2's lattice (a = 3.859 Å), and is 11.1 Å thick, with its lowest 67% of atoms held. In rev-vdW-DF2's tests of this slab with Cl, CO and an adatom, a finer k-mesh than the energies' moved an energy of adsorption by up to 0.02 eV (1.0%), a wider cell (where the site was the same) by 0.05 eV (2.3%), and more held layers by 0.06 eV (2.9%), where the percentages are of those energies' mean size.", "method": "Plane-wave PAW DFT in our DFT code. rev-vdW-DF2 made the structures and vibrations, from starts that learned potentials proposed, and r²SCAN+rVV10, optB88-vdW and RPBE are single points on those structures. optB88-vdW is close kin to rev-vdW-DF2, so their agreement shows little. RPBE has no dispersion, so it binds large fragments too weakly, to the slab and to each other. A star marks what is adsorbed. Energies are electronic, with no zero-point energy unless they say so. PET-MAD ran with D3 dispersion. The slab is Ir150, with its lowest 100 atoms held, in a cell of 1.61 nm² by 30 Å, with a dipole correction. Its k-mesh is 2×2 shifted for structures and 3×3 shifted for energies, which are extrapolated from a Gaussian smearing of 0.2 eV. Each energy had a search for lower electronic states. rev-vdW-DF2's also tested for a magnet, and the other methods have spin only where it found one. In a bond or a structure the slab's atoms are marked (s) and the layer's (l), and z is from the slab's highest atom under the layer alone. Atoms count as bonded within 1.22 times the sum of their covalent radii plus 0.1 Å, and hollows of different stacking aren't told apart. Wavenumbers are with the slab held still, so by the reduced mass the stretch of a bond to one of its atoms is too low, by up to about half where that atom is much the lighter. The layer is held still too, so the stretch of a heavy atom's bond to one of its light atoms can be several times too low. The layer's copies are spectators, and whatever the equation names is added to them. Every structure has that same count, which stay whole on the slab but are arranged anew, and its energy is taken against the layer alone, as its own search arranged it, which needn't be the lowest way. What is added can squeeze the spectators into the rest of a small cell, which can cost more than on a wide face at this coverage. Only a metal atom that is added, bare or in a complex, may bond to spectators, and not if one of its ligands is their like. Any other bond to one counts as another species, and so as another step. Whether such a layer would form, or last at a process's temperature, isn't tested here.", "the_layer_alone_in_rev-vdW-DF2": {"copies_by_their_bonds": {"C to 1 Ir (×2); O to 1 Ir (×2)": 3}}, "known_errors": ["Against 9 binding energies of H, O and small molecules on Ru, Rh and Ir, derived from measurements, the mean absolute error was 0.33 eV (29% of the mean size) in rev-vdW-DF2, 0.49 (43%) in r²SCAN+rVV10, 0.33 (29%) in optB88-vdW and 0.29 (25%) in RPBE. In rev-vdW-DF2, all of them were too strong. RPBE's error is mostly that of NH₃ and two alkanes, which it binds too weakly or not at all. In rev-vdW-DF2, 7 differences between them of over 0.2 eV (0.61 on average) were 25% off, and 100% had the right sign. So rev-vdW-DF2 missed our pass mark (0.2 eV and 25%, with differences under 50% off and 85% right in sign). Trends between faces are barely tested. No measured case had a halogen, a precursor or a large ligand, or was on Mo or a compound.", "That check is of clean faces. Among spectators only two values were checked, water's binding among O on Ru and CO's barrier to burning among O on Rh (with 0.44 of a layer, against the measured 0.5), and the mean absolute error was 0.18 eV (20% of the mean size) in rev-vdW-DF2, 0.33 (37%) in r²SCAN+rVV10, 0.18 (21%) in optB88-vdW and 0.27 (30%) in RPBE. These are too few for a pass.", "A lower arrangement may exist. A fragment that is no step's reactant has seldom had such a start.", "Of 161 random states and tops on covered faces, a search twice as long from another seed found one lower by over 0.1 eV for 29 (18%), by 1.12 eV at most, and only a higher one for 25. It found one for 1 of the 2 that had none.", "In 14 random cases with no spin in the narrower cells, VASP's r²SCAN+rVV10 gave the saddles' heights over their two ends within 0.008 eV of this program's on average (1.0% of their mean size), and 0.04 eV at worst."], "search": "The learned potential PET-MAD relaxed 73 starts, and then 32 changes to the lowest. Some were set aside, as it broke up (26 starts); it bonded to a spectator (3 starts). Another learned potential relaxed the lowest again. DFT relaxed 4 of the proposed structures.", "reaction": "BH3(g) → BH3*", "its_energy_eV": {"covered": {"rev-vdW-DF2": -2.67, "r²SCAN+rVV10": -3.09, "optB88-vdW": -2.39, "RPBE": -1.88, "range": "1.21 eV, 48% of their mean size (0.70 eV without RPBE)", "signs": "agree"}, "clean": {"rev-vdW-DF2": -2.78, "r²SCAN+rVV10": -3.21, "optB88-vdW": -2.49, "RPBE": -2.15}}, "rise_from_the_clean_face_eV": {"rev-vdW-DF2": 0.12, "r²SCAN+rVV10": 0.13, "optB88-vdW": 0.1, "RPBE": 0.27, "range": "0.17 eV, 110% of their mean size (0.03 eV without RPBE)", "signs": "agree"}, "in_rev-vdW-DF2": {"bonded": "B to 3 Ir; H to 1 Ir (×3)", "bonded_on_the_clean_face": "B to 3 Ir; H to 1 Ir (×3)", "bonds_to_the_slab_Å": {"B1–Ir(s)": [2.13, 2.14, 2.15], "H2–Ir(s)": [1.84], "H3–Ir(s)": [1.83], "H4–Ir(s)": [1.83]}, "own_bonds_Å": {"B1–H2": 1.33, "B1–H3": 1.33, "B1–H4": 1.33}, "bader_charge_e": -0.03, "bader_charges_e": {"B1": 1.01, "H2": -0.35, "H3": -0.34, "H4": -0.34}, "work_function_eV": {"the_layer_alone": 4.07, "with_it": 4.0}, "wavenumbers_cm-1": "410 419 473 527 577 634 828 829 1155 1773 1824 1836", "to_the_nearest_spectators_Å": ["H3–H(l) 2.30", "H3–O(l) 2.93", "B1–O(l) 3.35"], "structure_Å": "B1 0.00 0.00 1.34; H2 -1.09 -0.64 1.76; H3 0.03 1.27 1.74; H4 1.10 -0.63 1.76; Ir(s) -1.41 -0.81 -0.04; Ir(s) 1.39 -0.83 -0.04; Ir(s) -0.05 1.63 -0.06; H(l) -1.59 2.41 2.91; O(l) 1.09 3.98 2.05; O(l) 2.80 1.72 2.02"}, "notes": ["Some of the clean face's values are from a cell of another width."], "run_times": ["a search for a fragment's layers with the learned potential PET-MAD (276 atoms): 7,503 s on 16 vCPUs (AMD EPYC).", "anneals by molecular dynamics, and relaxations with a learned potential, and not DFT (192 atoms): 112 s on one shared H100.", "relaxations with a learned potential, and not DFT, 2 runs (192 to 196 atoms): 2 to 3 s each on one shared H100.", "rev-vdW-DF2 relaxation of a slab in our DFT code, 8 runs (192 to 196 atoms): 478 to 1,062 s each on 16 vCPUs (AMD EPYC, Intel Xeon).", "a run of our DFT code that needed more memory, 3 runs (192 to 196 atoms): 271 to 340 s each on 16 vCPUs (AMD EPYC).", "rev-vdW-DF2 single point on a slab in our DFT code, with a search for lower electronic states, 3 runs (192 to 196 atoms): 755 to 841 s each on 32 vCPUs (AMD EPYC).", "a search for a fragment's poses with the learned potential PET-MAD (154 atoms): 449 s on 16 vCPUs (Intel Xeon).", "a search for a fragment's poses among spectators with the learned potential PET-MAD (196 atoms): 992 s on 16 vCPUs (Intel Xeon).", "r²SCAN+rVV10 single point on a slab in our DFT code, with a search for lower electronic states, 2 runs (192 to 196 atoms): 957 to 1,280 s each on 16 vCPUs (AMD EPYC, Intel Xeon).", "optB88-vdW single point on a slab in our DFT code, with a search for lower electronic states, 2 runs (192 to 196 atoms): 366 to 417 s each on 16 vCPUs (AMD EPYC, Intel Xeon).", "RPBE single point on a slab in our DFT code, with a search for lower electronic states, 2 runs (192 to 196 atoms): 228 to 283 s each on 16 vCPUs (AMD EPYC).", "rev-vdW-DF2 single point on a slab in our DFT code, with a search for lower electronic states (192 atoms): 160 s on 16 vCPUs (AMD EPYC).", "rev-vdW-DF2 force constants of an adsorbate by finite differences in our DFT code (196 atoms): 2,652 s on 16 vCPUs (Intel Xeon)."]}